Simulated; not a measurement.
{"formula": "TiVGaN", "space_group": "P-3m1", "property": "Bader charges", "method": {"name": "r²SCAN, with Bader's analysis of the density", "program": "our DFT code", "known_error": "In our tests on over 100 crystals, our DFT code's and VASP's mean charges of an element differed by 0.01 e in the median, and by about 0.3 e at most, in perchlorates, where our DFT code's match a calculation with all the electrons."}, "notes": ["Sites are numbered by element in the order of the structure's list, and are given only where an element's atoms differ by 0.05 e or more.", "A Bader charge is not an oxidation state: in a salt it's usually smaller, and in an alloy it also counts how the atoms share the space.", "Our own script averages the atoms' charges, and gives any maximum of the density on a bond between two like atoms of a non-metal or metalloid to those atoms.", "Electrons between the atoms, as in an electride, count as an atom's unless the density has a maximum there."], "structure": {"cell": {"a": 2.95, "c": 12.946}, "sites": [["Ti", "2d", "1/3", "2/3", 0.0906], ["V", "2d", "1/3", "2/3", 0.4189], ["Ga", "2d", "1/3", "2/3", 0.7418], ["N", "1a", 0, 0, 0], ["N", "1b", 0, 0, 0.5]], "relaxed_in": "r²SCAN", "starting_structure": "a calculated one, made by putting other elements into a structure from the Materials Project or the Crystallography Open Database and relaxing it with the learned potential PET-OMat"}, "values": {"mean_charges_e": {"Ti": 1.44, "V": 1.2, "Ga": -0.82, "N": -1.82}, "charges_of_unlike_sites_e": {"N1": -1.88, "N2": -1.75}, "mean_basin_volumes_Å3": {"Ti": 9.6, "V": 9.7, "Ga": 19.1, "N": 10.4}}, "ground_state": {"method": "r²SCAN", "program": "our DFT code", "energy_above_hull_meV_per_atom": 37, "magnetic_order": "none"}, "run_times": {"this_property": ["Our DFT code, r²SCAN single point with Bader charges (8 atoms, 1,152 k-points): 25 s on 4 vCPUs (AMD EPYC)."]}}